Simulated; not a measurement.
{"formula": "Sr2SiSe4", "space_group": "Ama2", "property": "orbital make-up of the electronic states", "method": {"name": "r²SCAN+rVV10, with Löwdin's projections of the states", "program": "our DFT code", "known_error": "In our tests on 61 crystals, our DFT code and VASP agreed within 0.05 eV on a centre and 1 point on a share nine times in ten, but another choice of orbitals often changes a share by 10 to 60% of itself, and typically moves a centre by 0.1 eV, or by 0.3 for an early metal's d and 0.7 for a metal's p."}, "notes": ["Our DFT code projects the states on free atoms' orbitals, made orthogonal by Löwdin's method, and our own script averages over energy, so counts and shares are approximate.", "A shell's centre is the mean energy of the middle 80% of its filled states, over all its element's atoms, and its marks are the means around their 10% and 90% points. Its count includes its share of the bonds, so a formally empty shell has one too.", "Energies are from the valence-band top, and states are counted down to −17 eV. A shell may have gaps between its marks, so its centre is a mean and needn't be a level. Weight in a distant band can pull a mark far out, and the centre too.", "The shares of the highest filled and the lowest empty state are means over any states that are degenerate with them. Those within 0.3 eV can differ, since a flatter band nearby can outweigh that state.", "The empty d shell of Sr is projected on for the shares, and not for the counts.", "The d shell of Sr is wide enough to take in part of the neighbours' states, so its weight in the filled states can be too high.", "These states are calculated without spin–orbit coupling, which would split Se 4p.", "The remaining notes are on the crystal's structure and ground state.", "The gap in r²SCAN+rVV10 is typically 20 to 30% too narrow, by our tests."], "caution": "Some of these results are doubtful; see the notes after them.", "values": {"filled_shells": {"Si 3p": {"electrons_per_atom": 2.3, "centre_eV": null, "lower_mark_eV": null, "upper_mark_eV": -2.4}, "Se 4p": {"electrons_per_atom": 5.0, "centre_eV": -1.69, "lower_mark_eV": -4.2, "upper_mark_eV": -0.4}}, "shares_within_0.3_eV_of_the_valence_band_top_percent": {"Se 4p": 90, "Sr 4d": 8, "Si 3p": 1, "the rest": 2}, "shares_within_0.3_eV_of_the_conduction_band_bottom_percent": {"Sr 4d": 32, "Se 4p": 25, "Si 3p": 1, "the rest": 43}, "shares_of_the_highest_filled_state_percent": {"Se 4p": 89, "Sr 4d": 9, "the rest": 2}, "shares_of_the_lowest_empty_state_percent": {"Sr 4d": 31, "Se 4p": 24, "the rest": 45}}, "structure": {"cell": {"a": 10.167, "b": 10.503, "c": 7.4}, "sites": [["Sr", "4a", 0, 0, 0], ["Sr", "4b", 0.25, 0.1908, 0.4417], ["Si", "4b", 0.25, 0.2733, 0.9589], ["Se", "4b", 0.25, 0.0815, 0.8123], ["Se", "4b", 0.25, 0.4267, 0.7387], ["Se", "8c", 0.0653, 0.2844, 0.1328]], "relaxed_in": "r²SCAN+rVV10", "starting_structure": "a calculated one, made by putting other elements into a structure from the Materials Project or the Crystallography Open Database and relaxing it with the learned potential PET-OMat"}, "ground_state": {"method": "r²SCAN+rVV10", "program": "our DFT code", "energy_above_hull_meV_per_atom": 10, "magnetic_order": "none"}, "notes_on_the_results": {"notes": ["Part of Si 3p lies far down, among the s bands, which pull its lower mark down to −12.0 eV, and can pull its centre too, which comes out at −5.64 eV, so neither is given as a value.", "The rest of the states lies in shells that aren't named, such as most elements' outer s, or in no orbital, as between the atoms. At the conduction-band bottom it is so large that the named shells are a poor description. Most metals' empty p shells aren't projected on, so their neighbours' counts and shares take in part of that weight.", "The remaining notes are on the crystal's structure and ground state.", "The crystal lies 10 meV per atom above another structure of this formula, one from our own calculations in space group P2_1."]}, "run_times": {"this_property": ["Our DFT code, r²SCAN+rVV10 single point with density of states, 2 runs (14 atoms, 48 k-points, 486-point k-mesh for the density of states): 52 to 63 s each on 16 vCPUs (AMD EPYC).", "Of these, the runs added for the analysis of the shells (methods run: r²SCAN+rVV10) used 17 vCPU-minutes.", "Of these, the runs added for the analysis of the band edges (methods run: r²SCAN+rVV10) used 14 vCPU-minutes.", "A calculation may also rest on runs that weren't added for it."]}}